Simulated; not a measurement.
{"material": "amorphous Zr₇₃N₂₇", "family": "amorphous metals", "design": {"base": "Zr", "second": "N", "second_percent": 27, "third": null, "third_percent": 0, "fourth": null, "fourth_percent": 0}, "nominal_atomic_percent": {"N": 27.0, "Zr": 73.0}, "method": "One cell of this glass, which learned potentials quenched from the melt and DFT then relaxed. One cell's values scatter about the glass's. Where there is nitrogen, springs keep its atoms from pairing while a cell is hot, so a real melt might lose that nitrogen as gas. So fast a quench leaves more disorder than a real glass has, and the composition may really crystallise or unmix. VASP then calculated the cells in r²SCAN at one k-point, without spin. A cell counts as relaxed if no force is over 0.15 eV/Å. For the moduli, our DFT code relaxed the atoms of this cell further, to a tolerance of 0.01 eV/Å, in r²SCAN at one k-point, at VASP's volume and with spin treated as in VASP. No atom moved by more than 0.04 Å. Our DFT code then relaxed the atoms again under each of six strains, at ±1%. A cell gives no moduli if an atom then moves by over 0.15 Å. One k-point is coarse for a metal, so a finer mesh could move the moduli either way. The moduli are Voigt's averages, an upper bound. Neighbours are counted within the mean of their solid-angle shells (but within 0.4 Å of the sum of their covalent radii for a pair with N), and their means are over the atoms. The mean bond length averages each kind of bond's median. The formation energy is from the elements' crystals and molecules, whose runs had their own cutoff and k-meshes, with no correction.", "check_against_measurements": {"summary": "Against measurements on amorphous metals, this method's mean error, and its root-mean-square error in a change, were: density 3% high and 9% (31 cases); Young's modulus 9% low and 17% (58 cases, and 2 with no value). Over amorphous materials of all sorts, they were 1% high and 2% for 50 bond lengths, and 1% high and 13% for 53 coordination numbers. No formation energy or thermal conductivity was compared. Magnetisations were compared almost only for alloys rich in Fe, Co and Ni. The spins start parallel, so a dilute alloy can keep a moment here and really be no ferromagnet, as Co₄₅Y₅₅ did, with 0.12 T. Moduli for which DFT relaxed the atoms under strain, as here, weren't compared with measurements. In those that were, a learned potential proposed how the atoms shift, which relaxes them less fully, and so gives stiffer values. So this record's method is probably further below measured moduli, on average, than that comparison shows.", "properties": {"density": {"bar": "missed, with an error in a change of 9%, against a bar of 5.5% and 80% for predicting no change", "least_change_taken_as_resolved": "10%"}, "Young's modulus": {"bar": "unchecked", "least_change_taken_as_resolved": "22%"}}}, "atoms_in_the_cell": {"N": 26, "Zr": 71}, "density_g_per_cm3": 6.403, "youngs_modulus_gpa": 118.095, "mean_coordination": 10.866, "mean_bond_length_angstrom": 2.944, "formation_energy_ev_per_atom": -0.842, "bulk_modulus_gpa": 112.114, "shear_modulus_gpa": 44.583, "failures": [], "structure_from_the_learned_potential": {"cubic_cell_side_angstrom": 12.097, "positions_angstrom": {"N": [[7.186, 11.258, 8.752], [2.661, 8.846, 11.426], [6.322, 7.484, 10.343], [4.869, 11.536, 5.169], [0.324, 1.144, 8.317], [7.047, 3.358, 0.704], [4.396, 8.014, 8.118], [0.661, 4.505, 6.462], [8.874, 2.469, 10.18], [0.054, 1.009, 2.767], [4.433, 2.236, 9.811], [6.095, 9.371, 6.384], [3.284, 11.961, 8.015], [6.159, 4.326, 9.777], [6.127, 1.355, 7.189], [11.55, 11.541, 0.177], [11.448, 10.516, 8.23], [0.091, 7.42, 7.367], [11.907, 7.899, 11.534], [2.118, 10.194, 1.976], [3.596, 0.958, 2.012], [9.163, 10.581, 6.432], [10.653, 4.754, 8.697], [6.798, 6.421, 1.412], [2.907, 4.97, 0.528], [9.684, 2.964, 2.027]], "Zr": [[10.548, 2.116, 3.84], [0.826, 2.397, 6.46], [1.837, 6.739, 11.693], [8.086, 1.239, 8.575], [3.735, 9.118, 1.226], [2.396, 1.789, 8.884], [5.681, 0.889, 3.627], [8.439, 4.334, 9.06], [0.709, 5.337, 8.484], [9.752, 8.743, 3.235], [9.991, 9.322, 11.85], [1.523, 0.016, 1.374], [0.866, 9.625, 0.194], [4.584, 6.133, 1.455], [7.394, 5.26, 6.101], [5.849, 6.158, 8.657], [1.163, 3.739, 11.877], [7.776, 10.515, 1.918], [6.588, 8.403, 0.245], [11.365, 1.851, 0.925], [10.11, 6.686, 7.674], [0.956, 9.337, 3.509], [11.938, 7.275, 1.746], [8.03, 1.416, 1.71], [11.181, 9.35, 6.331], [12.085, 8.64, 9.332], [10.474, 3.958, 6.553], [0.342, 6.311, 5.382], [9.183, 3.597, 12.037], [5.102, 11.832, 0.938], [2.054, 5.04, 2.568], [4.12, 7.818, 10.316], [6.22, 9.24, 8.7], [2.949, 4.751, 6.383], [11.109, 2.668, 9.407], [4.053, 10.175, 6.831], [2.144, 2.142, 3.251], [8.876, 11.655, 4.534], [11.025, 4.665, 2.257], [7.469, 2.341, 5.592], [3.244, 11.293, 3.659], [7.285, 11.183, 11.002], [8.463, 7.584, 9.925], [3.229, 7.351, 4.223], [10.721, 11.346, 2.158], [2.908, 10.711, 10.125], [3.918, 4.37, 10.661], [8.12, 8.649, 6.119], [10.924, 6.006, 10.865], [1.275, 11.36, 7.46], [6.484, 2.394, 10.925], [6.762, 11.468, 6.507], [5.457, 3.211, 8.028], [6.693, 5.421, 11.569], [2.364, 7.735, 7.368], [12.094, 11.803, 10.148], [7.669, 4.284, 2.604], [9.263, 10.313, 8.694], [5.695, 9.74, 4.077], [6.913, 7.187, 3.415], [3.91, 1.168, 6.168], [0.465, 12.0, 4.612], [3.372, 1.442, 11.533], [10.572, 0.385, 7.111], [5.229, 7.333, 6.108], [8.984, 6.704, 1.163], [4.854, 4.245, 4.239], [4.853, 3.076, 1.427], [9.573, 6.132, 4.532], [9.519, 0.554, 11.264], [5.202, 0.286, 8.98]]}}, "structure_relaxed_by_dft": {"cubic_cell_side_angstrom": 12.106, "positions_angstrom": {"N": [[7.147, 11.25, 8.763], [2.745, 8.911, 11.481], [6.347, 7.496, 10.368], [4.891, 11.578, 5.178], [0.325, 1.133, 8.358], [7.112, 3.292, 0.716], [4.419, 7.957, 8.09], [0.712, 4.507, 6.427], [8.888, 2.466, 10.188], [0.022, 1.047, 2.752], [4.466, 2.244, 9.797], [6.067, 9.383, 6.365], [3.275, 11.973, 7.965], [6.169, 4.315, 9.788], [6.124, 1.348, 7.226], [11.529, 11.475, 0.162], [11.445, 10.555, 8.224], [0.072, 7.451, 7.375], [11.917, 7.939, 11.567], [2.142, 10.267, 1.962], [3.442, 1.075, 1.788], [9.192, 10.545, 6.425], [10.588, 4.756, 8.684], [6.801, 6.326, 1.442], [2.772, 5.047, 0.45], [9.701, 2.985, 2.028]], "Zr": [[10.472, 2.109, 3.822], [0.831, 2.398, 6.522], [1.81, 6.775, 11.624], [8.085, 1.19, 8.62], [3.761, 9.121, 1.282], [2.389, 1.796, 8.927], [6.108, 0.776, 3.803], [8.395, 4.284, 9.006], [0.702, 5.326, 8.557], [9.808, 8.744, 3.29], [10.041, 9.392, 11.897], [1.517, 0.047, 1.33], [0.904, 9.652, 0.149], [4.608, 5.971, 1.45], [7.377, 5.359, 6.143], [5.864, 6.141, 8.681], [1.081, 3.803, 11.74], [7.76, 10.494, 2.047], [6.595, 8.347, 0.283], [11.363, 1.876, 0.897], [10.116, 6.675, 7.664], [1.108, 9.435, 3.599], [11.926, 7.38, 1.739], [8.08, 1.393, 1.639], [11.216, 9.384, 6.33], [11.974, 8.628, 9.339], [10.513, 3.944, 6.548], [0.291, 6.325, 5.395], [9.217, 3.575, 12.012], [5.187, 11.871, 1.076], [2.014, 5.094, 2.481], [4.179, 7.841, 10.33], [6.2, 9.255, 8.645], [2.906, 4.792, 6.421], [11.115, 2.653, 9.367], [4.006, 10.135, 6.785], [2.056, 2.191, 3.179], [8.936, 11.657, 4.574], [10.953, 4.728, 2.265], [7.532, 2.367, 5.725], [3.363, 11.506, 3.594], [7.238, 11.172, 11.009], [8.471, 7.654, 9.951], [3.199, 7.286, 4.246], [10.795, 11.33, 2.188], [2.89, 10.7, 10.083], [3.905, 4.365, 10.686], [8.073, 8.649, 6.093], [10.885, 6.021, 10.857], [1.255, 11.405, 7.475], [6.496, 2.376, 10.923], [6.779, 11.454, 6.527], [5.428, 3.201, 8.025], [6.757, 5.345, 11.6], [2.338, 7.704, 7.445], [12.102, 11.784, 10.151], [7.663, 4.328, 2.589], [9.267, 10.353, 8.715], [5.601, 9.688, 4.105], [6.896, 7.213, 3.404], [3.847, 1.158, 6.157], [0.512, 12.075, 4.598], [3.433, 1.428, 11.538], [10.57, 0.423, 7.132], [5.211, 7.267, 6.071], [8.999, 6.756, 1.184], [4.864, 4.256, 4.266], [5.019, 2.84, 1.552], [9.527, 6.12, 4.548], [9.552, 0.547, 11.266], [5.168, 0.266, 8.943]]}}, "run_times": ["tight r²SCAN relaxation in our DFT code, 6 runs (97 to 103 atoms): 44 to 82 s each on 16 vCPUs (AMD EPYC, Intel Xeon).", "r²SCAN relaxations in our DFT code at a strain of each sign, 17 runs (97 to 103 atoms): 52 to 179 s each on 16 vCPUs (AMD EPYC, Intel Xeon)."]}